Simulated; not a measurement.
{"formula": "Ba2Sb2O2Se3", "space_group": "C2/m", "property": "Seebeck coefficient against doping and temperature", "of": {"carriers": "holes"}, "method": {"name": "Boltzmann equation at a constant relaxation time, on HSE06's bands with spin–orbit coupling, as our own script fitted them to its levels and r²SCAN's", "program": "The DFT code and BoltzTraP2 26.3.1", "known_error": "In our only tests with gaps over 1 eV in r²SCAN, on three oxides and TiCoSb, whose gaps reach 2.2 eV, it fell short of all 14 measured coefficients, typically by a third. Our checks add no k-points between the lines that a note describes, so a value can occasionally be off by several times what they show, above all where many bands cross near an edge, as in a supercell."}, "notes": ["Each mass is that of one parabolic band with as many holes and the same conductivity or Seebeck coefficient.", "The values without an axis are for grains of all orientations side by side. In so low a symmetry the axes are the conductivity's principal ones, which are found anew at each doping and temperature.", "While one sign of carrier conducts, the coefficient depends on how the relaxation time changes with energy, and not on its length. The second set of values has scattering in proportion to the density of states, which in doped crystals missed measurements by more, nearly always falling short, and sometimes had the wrong sign.", "Doping only moves the Fermi level in the static crystal's bands, which is crude at 10²¹ per cm³. Phonon drag and polarons are left out, and whether the crystal can be so doped or so heated isn't calculated.", "The remaining notes are on the crystal's structure and ground state.", "Without spin–orbit coupling, a narrow gap in r²SCAN+rVV10 of a compound of Sb, Te, Hg or Tl can be too wide as well as too narrow."], "values": {"net_doping_per_cm3": [1e+18, 1e+19, 1e+20, 1e+21], "seebeck_coefficient_microvolt_per_K": {"300 K": [474, 282, 128, 40], "600 K": [590, 394, 210, 74], "900 K": [651, 455, 263, 100]}, "seebeck_coefficient_with_scattering_by_density_of_states_microvolt_per_K": {"300 K": [405, 213, 70, 6], "600 K": [506, 310, 136, 28], "900 K": [568, 372, 186, 50]}, "seebeck_coefficient_by_axis_microvolt_per_K": {"best conducting": {"300 K": [463, 271, 121, 39], "600 K": [581, 384, 203, 74], "900 K": [646, 448, 258, 99]}, "second": {"300 K": [504, 310, 142, 43], "600 K": [612, 414, 225, 78], "900 K": [665, 470, 276, 105]}, "third": {"300 K": [459, 267, 118, 31], "600 K": [573, 376, 194, 60], "900 K": [633, 436, 245, 84]}}, "conductivity_over_relaxation_time_1e18_per_ohm_m_s": {"300 K": [0.054, 0.55, 5.7, 49], "600 K": [0.055, 0.55, 5.5, 47], "900 K": [0.052, 0.52, 5.2, 44]}, "conductivity_over_relaxation_time_by_axis_1e18_per_ohm_m_s": {"best conducting": {"300 K": [0.1, 1.0, 9.6, 76], "600 K": [0.093, 0.93, 9.0, 73], "900 K": [0.086, 0.85, 8.3, 68]}, "second": {"300 K": [0.044, 0.46, 5.7, 61], "600 K": [0.055, 0.56, 5.9, 57], "900 K": [0.057, 0.57, 5.8, 54]}, "third": {"300 K": [0.018, 0.18, 1.7, 12], "600 K": [0.016, 0.16, 1.5, 11], "900 K": [0.014, 0.14, 1.4, 9.9]}}, "undoped_seebeck_coefficient_microvolt_per_K": {"900 K": -45}, "undoped_seebeck_coefficient_with_scattering_by_density_of_states_microvolt_per_K": {"900 K": 85}, "undoped_seebeck_coefficient_by_axis_microvolt_per_K": {"best conducting": {"900 K": -464}, "second": {"900 K": 839}, "third": {"900 K": 693}}, "undoped_conductivity_over_relaxation_time_1e18_per_ohm_m_s": {"900 K": 0.0026}, "undoped_conductivity_over_relaxation_time_by_axis_1e18_per_ohm_m_s": {"best conducting": {"900 K": 0.0053}, "second": {"900 K": 0.0022}, "third": {"900 K": 0.00039}}, "undoped_carriers_of_each_sign_per_cm3": {"900 K": 2.4e+16}, "fermi_level_below_the_valence_band_top_eV": {"300 K": [-0.07, -0.01, 0.09, 0.31], "600 K": [-0.21, -0.09, 0.05, 0.3], "900 K": [-0.37, -0.19, 0.0, 0.28]}, "conductivity_mass_in_electron_masses": {"300 K": [0.52, 0.52, 0.5, 0.57], "600 K": [0.51, 0.51, 0.51, 0.6], "900 K": [0.54, 0.54, 0.55, 0.64]}, "seebeck_mass_in_electron_masses": {"300 K": [0.86, 0.88, 1.1, 1.3], "600 K": [1.1, 1.1, 1.1, 1.3], "900 K": [1.1, 1.1, 1.2, 1.2]}, "highest_power_factor_over_relaxation_time_1e10_W_per_m_K2_s": {"300 K": 9.8, "600 K": 30, "900 K": 50}, "doping_at_that_power_factor_per_cm3": {"300 K": 2e+20, "600 K": 4e+20, "900 K": 5e+20}, "seebeck_coefficient_at_that_power_factor_microvolt_per_K": {"300 K": 95, "600 K": 120, "900 K": 147}, "with_a_coefficient_of_at_least_100_microvolt_per_K": {"highest_power_factor_over_relaxation_time_1e10_W_per_m_K2_s": {"300 K": 9.8}, "doping_at_that_power_factor_per_cm3": {"300 K": 2e+20}, "seebeck_coefficient_at_that_power_factor_microvolt_per_K": {"300 K": 100}}, "gap_of_these_bands_eV": 1.39}, "structure": {"cell": {"a": 13.799, "b": 4.124, "c": 9.844, "beta": 124.41}, "sites": [["Ba", "4i", 0.0937, 0, 0.3903], ["Sb", "4i", 0.3129, 0, 0.8584], ["O", "4i", 0.3152, 0, 0.662], ["Se", "2a", 0, 0, 0], ["Se", "4i", 0.3586, 0, 0.2843]], "relaxed_in": "r²SCAN+rVV10", "starting_structure": "a guess, made by putting other elements into another crystal's structure, and relaxing or resizing it with learned potentials"}, "ground_state": {"method": "r²SCAN+rVV10", "program": "dft", "energy_above_hull_meV_per_atom": 0, "magnetic_order": "none"}, "notes_on_the_results": {"notes": ["The bands are r²SCAN's, corrected by a fit to HSE06's own levels at 41 k-points. Near the edges the fit misses a point that is left out of it by about 2 meV, on average.", "The bands have a gap of 1.39 eV, against a gap of 1.12 eV in r²SCAN with spin–orbit coupling.", "Within 0.3 eV of their top, the valence bands have maxima at the zone-boundary point k = (1, 0, 0) (one valley) and at a point near k = (0, 0.25, 0.5) (2 valleys, 0.07 eV lower). Here k is in the reciprocal axes of the conventional cell. Valleys with a barrier of under 15 meV between them count as one. Where two bands cross, the interpolation can make the crossing look like a valley.", "The sums count the calculated bands' states within 1.2 eV of the band edges, with BoltzTraP2's limit on the Fermi function's argument (fd._FD_XMAX) set to 60. For the second set, our script finds the mean squared velocity at each energy in bins of 0.005 meV, on up to eight randomly shifted k-meshes.", "BoltzTraP2 interpolated the bands from 1,111 k-points that symmetry leaves distinct, and misses further points near the edges by about 1 meV. The crystal's lattice planes lie up to 8.1 Å apart, so each k-point near a band edge was put on a line of 12 across the zone, at right angles to those planes. As a check, the sums were repeated with lines of half as many, and with a Fourier series that is smoother from one line to the next, each time with other random shifts. That changes the given tables of Seebeck coefficients and conductivities by 2% or less, with a coefficient's size taken as at least 86 μV/K and at most 500.", "The undoped values hang on the gap, and the coefficient above all on the assumption that electrons and holes have the same relaxation time. At 900 K the two sets disagree even in its sign, so the bands alone don't settle it. At 900 K they hold only for a perfect crystal, since a real one's defects can outnumber so few carriers. At 300 and 600 K so few carriers cross the gap that they aren't given.", "The highest power factor is sought among the dopings of 10¹⁷ to 10²¹ per cm³ that give the coefficient the carriers' own sign, and leave the Fermi level within 0.5 eV of the gap. At 300 K its coefficient is under 100 μV/K in size, so the carriers' own conduction of heat would leave a poor thermoelectric."]}, "run_times": {"this_property": ["r²SCAN single point, 2 runs (9 atoms): 7 s (48 k-points) and 16 s (180 k-points) on 4 vCPUs (AMD EPYC).", "r²SCAN single point with band energies, 2 runs (9 atoms, 48 k-points): 10 s (bands at 15 k-points) and 19 s (bands at 89 k-points) on 4 vCPUs (AMD EPYC).", "r²SCAN+SOC single point with band energies, 8 runs (9 atoms, 48 k-points): from 10 s (bands at 19 k-points) to 36 s (bands at 126 k-points) on 16 vCPUs (AMD EPYC), summing to 2.9 min.", "Gaussian-process model of a hybrid's correction to the bands, 3 runs: 1 to 2 s each on 4 vCPUs (AMD EPYC), summing to 5 s.", "HSE06+SOC single point with band energies, 2 runs (9 atoms, 24 k-points, light settings): 92 s (bands at 12 k-points) and 1.9 min (bands at 18 k-points) on 16 vCPUs (AMD EPYC).", "r²SCAN+SOC single point with band energies, 5 runs (9 atoms, 48 k-points): from 30 s to 40 s (both of those: bands at 126 k-points) on 16 vCPUs (Intel Xeon), summing to 2.9 min.", "BoltzTraP2, band interpolation and Boltzmann transport, 3 runs (9 atoms, 4 bands): from 14 s to 19 s (both of those: 1,111 irreducible k-points) on 4 vCPUs (AMD EPYC), summing to 49 s.", "BoltzTraP2, band interpolation and search for valleys (9 atoms, 4 bands, 486 irreducible k-points): 6 s on 4 vCPUs (AMD EPYC).", "Together these used 2.6 vCPU-hours."]}}